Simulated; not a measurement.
{"material": "amorphous Ga₀.₉Ta₀.₁O₁.₆ on monolayer MoSe₂", "family": "amorphous insulators on monolayer channels", "design": {"channel": "MoSe2", "host": "Ga", "guest": "Ta", "share": 0.1, "nitrogen": 0}, "what": "one periodic stack of amorphous Ga₀.₉Ta₀.₁O₁.₆ and monolayer MoSe₂, with two interfaces", "formula": "Ga49Mo12Ta5H8O90Se24", "method": "A stack is periodic, with one perfect trigonal prismatic sheet of 12 formula units between the two faces of a film of the insulator. The film was melted and quenched alone by the learned potential PET-MAD, with every mass set to 25 u, and four hydrogens on each face, which extra anions balance (two H₂O in an oxide). Restraints kept it within 21 Å, the anions apart, and each hydrogen on an anion near its face. That potential, with D3's dispersion, laid the sheet on the film and set the stack's height. Then r²SCAN+rVV10 relaxed its atoms for up to about eight steps at Γ, and r²SCAN at one other k-point lined up the sheet and the film's middle by the potentials at their atoms. The insulator's edges are medians over 6 cells of the glass alone, which PET-MAD quenched and r²SCAN relaxed. They are from PBE0 with 1/ε∞ of exact exchange, in one snapshot of PET-MAD's zero-point and 300 K vibrations. The sheet is cut from the 2H crystal, as r²SCAN+rVV10 relaxes that. Its edges are the free sheet's in HSE06, each moved as spin–orbit coupling moves r²SCAN's. The code is our DFT code, but for the crystal, the spin–orbit shifts and the glass's ε∞, which are VASP's.", "check_against_measurements": {"summary": "This method failed its check, against 20 barriers for holes by photoemission on MoS₂ and WS₂ of one or more layers. A change of insulator was 1.31 eV off (root mean square), where 0.5 was allowed and predicting no change gives 1.28. The values were 1.0 eV off, and the worst, one each of TiO₂ and ZnO, 2.5 eV. Three changes of channel on silica were 0.95 eV off, against 0.57. Six conduction edges by internal photoemission were from 0.4 eV too low to 1.4 eV too high. These figures are from before hydrogen was tethered to the anions in the melt. The channel's gap, which the barrier for electrons subtracts, is unchecked, as are the density, the permittivity and the bonds.", "properties": {}}, "caveats": ["The barriers rest on the dipoles of the film's faces, which the potential and the assumed amount of hydrogen set, and the standard errors leave that out. The potential feels no long-range field, and nothing keeps a film unpolarised. So a stack's barriers are for the film's middle, between faces whose own can differ by 2 eV. An insulator that is grown on a sheet may meet it quite differently, and its screening of the sheet's gap isn't included.", "A stack has a gap if r²SCAN gives it over 0.3 eV at its one k-point. The others are averaged in, and the mean is unsound if they are the majority.", "By our own rule, a cell is partly crystallised if its cations' strongest Bragg peak is over half a perfect crystal's. Glassy ones have 0.15 to 0.4 of it, and some lie between.", "The hybrid's gaps of these glasses can miss those of real films by about 2 eV either way. Silica's is 9.9 eV against a measured 8.9 (Afanas'ev and Stesmans, 2000).", "The quick quench leaves defects in some films, such as molecules of water, or silicon with under four anions."], "this_stack": {"electron_barrier_ev": 0.112, "hole_barrier_ev": 3.088, "r2scan_gap_at_one_k_point_ev": 1.735}, "mean_of_all_stacks": {"electron_barrier_ev": 0.039, "hole_barrier_ev": 3.161, "percent_with_a_gap": 100.0}, "partly_crystallised": false, "strongest_bragg_peak_of_the_cations": 0.192, "closest_pair_across_without_hydrogen": {"atoms": "Se–O", "angstrom": 2.82}, "hydrogens_on_no_anion": 0, "oxygens_with_two_or_more_hydrogens": 0, "quench_ps": 15.6, "structure_from_learned_potential": {"lattice_angstrom": [[11.46, 0.0, 0.0], [-5.73, 9.924, 0.0], [0.0, 0.0, 25.153]], "sites_fractional": [["Mo", 0.1495, 0.6637, 0.0637], ["Se", 0.815, 0.3296, 0.9973], ["Se", 0.8164, 0.3316, 0.1278], ["Mo", 0.3145, 0.996, 0.0649], ["Se", 0.9841, 0.6656, 0.9983], ["Se", 0.9809, 0.6609, 0.1292], ["Mo", 0.1494, 0.1633, 0.0641], ["Se", 0.8158, 0.8301, 0.9987], ["Se", 0.8155, 0.8322, 0.1308], ["Mo", 0.3163, 0.4975, 0.0642], ["Se", 0.983, 0.1626, 0.9978], ["Se", 0.9823, 0.1641, 0.129], ["Mo", 0.4806, 0.8293, 0.0636], ["Se", 0.1504, 0.4972, 0.9975], ["Se", 0.148, 0.4963, 0.1294], ["Mo", 0.482, 0.3309, 0.0646], ["Se", 0.1473, 0.9948, 0.9993], ["Se", 0.1483, 0.9969, 0.1308], ["Mo", 0.6489, 0.6654, 0.065], ["Se", 0.3161, 0.3305, 0.9984], ["Se", 0.3155, 0.3306, 0.1304], ["Mo", 0.8153, 0.997, 0.0639], ["Se", 0.4827, 0.6635, 0.9986], ["Se", 0.4815, 0.6646, 0.1305], ["Mo", 0.6484, 0.1631, 0.0637], ["Se", 0.3149, 0.8312, 0.9979], ["Se", 0.3148, 0.8293, 0.1302], ["Mo", 0.8163, 0.4977, 0.063], ["Se", 0.4801, 0.1636, 0.9994], ["Se", 0.4832, 0.1638, 0.1304], ["Mo", 0.9817, 0.8297, 0.065], ["Se", 0.6485, 0.4999, 0.9992], ["Se", 0.6507, 0.4978, 0.1299], ["Mo", 0.9828, 0.33, 0.063], ["Se", 0.6484, 0.9965, 0.998], ["Se", 0.6471, 0.9956, 0.1285], ["O", 0.2951, 0.323, 0.5378], ["Ga", 0.7292, 0.0587, 0.4715], ["O", 0.9037, 0.1108, 0.7631], ["O", 0.5435, 0.4167, 0.2694], ["Ga", 0.6903, 0.7681, 0.3155], ["O", 0.0261, 0.9323, 0.3215], ["O", 0.34, 0.988, 0.472], ["O", 0.7162, 0.346, 0.6089], ["Ga", 0.4991, 0.7078, 0.846], ["O", 0.8548, 0.6057, 0.8826], ["O", 0.2763, 0.4464, 0.3023], ["O", 0.0606, 0.1572, 0.6013], ["O", 0.7634, 0.942, 0.2966], ["Ga", 0.2178, 0.1975, 0.477], ["O", 0.6605, 0.496, 0.7936], ["O", 0.5987, 0.6383, 0.8757], ["Ga", 0.9704, 0.8562, 0.6392], ["Ga", 0.5277, 0.8258, 0.4037], ["O", 0.0461, 0.542, 0.8517], ["Ga", 0.8774, 0.5112, 0.604], ["O", 0.587, 0.0292, 0.6274], ["Ga", 0.9162, 0.6531, 0.4761], ["O", 0.3829, 0.643, 0.3871], ["Ta", 0.1073, 0.0999, 0.348], ["Ga", 0.4488, 0.1827, 0.8726], ["Ga", 0.0699, 0.6046, 0.2715], ["O", 0.9155, 0.3184, 0.5709], ["O", 0.6422, 0.6061, 0.6951], ["O", 0.4391, 0.5464, 0.4853], ["O", 0.528, 0.6639, 0.2846], ["O", 0.2244, 0.326, 0.4223], ["O", 0.059, 0.5851, 0.6353], ["Ga", 0.1955, 0.0077, 0.7064], ["O", 0.3362, 0.588, 0.6771], ["O", 0.897, 0.5557, 0.7353], ["Ga", 0.8992, 0.4439, 0.3781], ["O", 0.3748, 0.0516, 0.6993], ["O", 0.0251, 0.1819, 0.3008], ["Ga", 0.2504, 0.1749, 0.5967], ["Ga", 0.7323, 0.1871, 0.5925], ["Ta", 0.673, 0.5293, 0.8642], ["O", 0.1144, 0.3138, 0.6957], ["O", 0.8403, 0.2075, 0.6607], ["Ga", 0.7189, 0.512, 0.7248], ["Ga", 0.0602, 0.671, 0.6973], ["O", 0.0158, 0.4249, 0.2598], ["Ga", 0.9215, 0.9633, 0.7434], ["O", 0.7781, 0.8299, 0.7815], ["Ga", 0.3911, 0.3748, 0.3083], ["O", 0.641, 0.112, 0.5226], ["Ga", 0.2153, 0.9305, 0.5328], ["O", 0.1659, 0.6354, 0.7449], ["Ga", 0.2441, 0.6347, 0.6225], ["Ga", 0.7278, 0.4966, 0.2992], ["O", 0.1849, 0.4289, 0.603], ["O", 0.4925, 0.1635, 0.3755], ["O", 0.4688, 0.906, 0.3501], ["O", 0.356, 0.3125, 0.6481], ["O", 0.596, 0.3402, 0.6992], ["O", 0.7433, 0.6466, 0.4886], ["Ga", 0.6832, 0.6477, 0.6211], ["O", 0.9305, 0.513, 0.4438], ["O", 0.3257, 0.652, 0.5584], ["O", 0.5731, 0.8409, 0.6997], ["O", 0.2856, 0.1325, 0.8987], ["Ga", 0.5574, 0.3313, 0.4026], ["O", 0.9601, 0.5868, 0.3294], ["O", 0.3418, 0.6474, 0.8799], ["Ga", 0.5172, 0.1838, 0.7376], ["O", 0.8654, 0.248, 0.4607], ["O", 0.1807, 0.3743, 0.8189], ["Ga", 0.3735, 0.6351, 0.3117], ["O", 0.789, 0.6779, 0.31], ["O", 0.8495, 0.651, 0.6318], ["O", 0.0898, 0.805, 0.4871], ["O", 0.4799, 0.4354, 0.3728], ["O", 0.5361, 0.8814, 0.4724], ["O", 0.0237, 0.3817, 0.3732], ["Ga", 0.6615, 0.9101, 0.6314], ["O", 0.8091, 0.9451, 0.4836], ["O", 0.2537, 0.6898, 0.2917], ["O", 0.3215, 0.8025, 0.6641], ["Ga", 0.8207, 0.2957, 0.2559], ["O", 0.123, 0.4437, 0.489], ["O", 0.6243, 0.7554, 0.5988], ["O", 0.4235, 0.1603, 0.5978], ["Ta", 0.9402, 0.0325, 0.5469], ["O", 0.7662, 0.2021, 0.3223], ["Ga", 0.0912, 0.3608, 0.3086], ["Ga", 0.5963, 0.0958, 0.3582], ["O", 0.4482, 0.1351, 0.8036], ["O", 0.7961, 0.0362, 0.5815], ["Ga", 0.835, 0.0827, 0.341], ["O", 0.6934, 0.032, 0.3977], ["O", 0.9361, 0.3411, 0.7663], ["O", 0.4708, 0.6658, 0.7731], ["O", 0.7227, 0.417, 0.3657], ["Ga", 0.0093, 0.2784, 0.6275], ["O", 0.3979, 0.8659, 0.7796], ["O", 0.6575, 0.771, 0.3916], ["Ga", 0.5759, 0.4997, 0.5085], ["O", 0.8534, 0.8993, 0.6748], ["Ga", 0.7797, 0.7944, 0.4438], ["Ta", 0.3763, 0.7433, 0.7278], ["O", 0.0436, 0.1691, 0.4928], ["O", 0.919, 0.5475, 0.5352], ["Ga", 0.5423, 0.3288, 0.6234], ["Ga", 0.8092, 0.1858, 0.7313], ["O", 0.7981, 0.1577, 0.2148], ["O", 0.1615, 0.0024, 0.6331], ["O", 0.5297, 0.0711, 0.8829], ["O", 0.3236, 0.9735, 0.2656], ["O", 0.1654, 0.8264, 0.3668], ["O", 0.9367, 0.8752, 0.5672], ["O", 0.5256, 0.3476, 0.4714], ["O", 0.0598, 0.7457, 0.2451], ["O", 0.915, 0.766, 0.4142], ["Ga", 0.535, 0.0105, 0.814], ["Ga", 0.3846, 0.4931, 0.4145], ["Ga", 0.0648, 0.2784, 0.7667], ["Ga", 0.2808, 0.4115, 0.6654], ["O", 0.583, 0.4865, 0.5826], ["O", 0.6118, 0.9006, 0.841], ["Ga", 0.19, 0.9156, 0.4285], ["O", 0.1807, 0.0734, 0.4172], ["O", 0.1072, 0.0584, 0.7514], ["O", 0.7673, 0.4164, 0.2457], ["O", 0.0567, 0.824, 0.7011], ["O", 0.3391, 0.9022, 0.5677], ["Ga", 0.4673, 0.9693, 0.5105], ["O", 0.9656, 0.1084, 0.3928], ["Ga", 0.0308, 0.2731, 0.4338], ["Ga", 0.411, 0.9997, 0.6314], ["Ta", 0.2718, 0.4806, 0.5303], ["O", 0.272, 0.1953, 0.3109], ["Ga", 0.938, 0.407, 0.5037], ["Ga", 0.6423, 0.7427, 0.735], ["O", 0.6403, 0.1245, 0.7571], ["Ga", 0.9663, 0.7544, 0.3432], ["Ga", 0.9976, 0.5141, 0.7829], ["O", 0.572, 0.3563, 0.8905], ["Ga", 0.1898, 0.5147, 0.854], ["O", 0.1835, 0.0701, 0.532], ["Ga", 0.304, 0.8623, 0.32], ["H", 0.7819, 0.0801, 0.2361], ["H", 0.5408, 0.353, 0.2436], ["H", 0.1477, 0.825, 0.2385], ["H", 0.3097, 0.0458, 0.2778], ["H", 0.2231, 0.1112, 0.8697], ["H", 0.561, 0.0436, 0.9136], ["H", 0.9297, 0.5872, 0.8787], ["H", 0.6928, 0.9097, 0.8232]]}, "structure_after_r2scan": {"lattice_angstrom": [[11.46, 0.0, 0.0], [-5.73, 9.924, 0.0], [0.0, 0.0, 25.153]], "sites_fractional": [["Mo", 0.1459, 0.6682, 0.0638], ["Se", 0.8118, 0.3347, 0.997], ["Se", 0.8131, 0.3353, 0.1285], ["Mo", 0.3106, 0.0004, 0.0649], ["Se", 0.9804, 0.6702, 0.9986], ["Se", 0.9785, 0.6656, 0.1304], ["Mo", 0.1462, 0.1679, 0.064], ["Se", 0.8132, 0.8349, 0.9985], ["Se", 0.8116, 0.8363, 0.1314], ["Mo", 0.313, 0.5014, 0.0637], ["Se", 0.9797, 0.1672, 0.9974], ["Se", 0.9799, 0.1687, 0.1296], ["Mo", 0.4765, 0.8332, 0.0634], ["Se", 0.1464, 0.5015, 0.9972], ["Se", 0.1455, 0.5007, 0.1294], ["Mo", 0.479, 0.3361, 0.064], ["Se", 0.1428, 0.9983, 0.9991], ["Se", 0.1452, 0.0018, 0.1313], ["Mo", 0.6458, 0.6704, 0.0648], ["Se", 0.3124, 0.3346, 0.9975], ["Se", 0.3126, 0.3352, 0.1303], ["Mo", 0.8127, 0.0017, 0.064], ["Se", 0.4795, 0.6683, 0.9979], ["Se", 0.4775, 0.6683, 0.1304], ["Mo", 0.6454, 0.1681, 0.0638], ["Se", 0.3108, 0.8354, 0.9975], ["Se", 0.3114, 0.8336, 0.1305], ["Mo", 0.813, 0.502, 0.0635], ["Se", 0.4765, 0.1674, 0.9992], ["Se", 0.4795, 0.169, 0.1304], ["Mo", 0.9779, 0.834, 0.0656], ["Se", 0.6467, 0.5056, 0.9987], ["Se", 0.6468, 0.5026, 0.1301], ["Mo", 0.979, 0.334, 0.0631], ["Se", 0.6449, 0.0005, 0.998], ["Se", 0.6429, 0.9992, 0.129], ["O", 0.296, 0.322, 0.5381], ["Ga", 0.7296, 0.0556, 0.4717], ["O", 0.9063, 0.1096, 0.7624], ["O", 0.546, 0.4171, 0.2699], ["Ga", 0.6915, 0.7671, 0.3151], ["O", 0.027, 0.9359, 0.3222], ["O", 0.3406, 0.9865, 0.4716], ["O", 0.7173, 0.3455, 0.6085], ["Ga", 0.502, 0.7075, 0.846], ["O", 0.8528, 0.5997, 0.8833], ["O", 0.2759, 0.4483, 0.304], ["O", 0.0605, 0.1538, 0.601], ["O", 0.7608, 0.9413, 0.2971], ["Ga", 0.2204, 0.1971, 0.4773], ["O", 0.6615, 0.4909, 0.7954], ["O", 0.5989, 0.6365, 0.8752], ["Ga", 0.9738, 0.8543, 0.6392], ["Ga", 0.5308, 0.8269, 0.403], ["O", 0.0437, 0.5373, 0.8525], ["Ga", 0.8793, 0.5103, 0.6039], ["O", 0.5869, 0.0283, 0.6265], ["Ga", 0.9173, 0.6502, 0.4748], ["O", 0.3838, 0.6447, 0.3874], ["Ta", 0.1105, 0.1027, 0.3487], ["Ga", 0.4468, 0.1769, 0.8737], ["Ga", 0.0688, 0.6033, 0.2741], ["O", 0.9164, 0.3173, 0.571], ["O", 0.6444, 0.605, 0.6953], ["O", 0.4412, 0.5466, 0.485], ["O", 0.527, 0.6596, 0.2861], ["O", 0.2258, 0.3259, 0.4229], ["O", 0.0605, 0.5834, 0.6357], ["Ga", 0.1978, 0.0055, 0.7068], ["O", 0.337, 0.587, 0.6766], ["O", 0.8974, 0.5545, 0.736], ["Ga", 0.8939, 0.4353, 0.3782], ["O", 0.3772, 0.0519, 0.699], ["O", 0.0244, 0.1814, 0.301], ["Ga", 0.252, 0.173, 0.5966], ["Ga", 0.7334, 0.1868, 0.5924], ["Ta", 0.6705, 0.5241, 0.8665], ["O", 0.1155, 0.3114, 0.695], ["O", 0.841, 0.2045, 0.66], ["Ga", 0.7182, 0.5102, 0.7269], ["Ga", 0.0607, 0.6672, 0.698], ["O", 0.0173, 0.4257, 0.2602], ["Ga", 0.9238, 0.9615, 0.7437], ["O", 0.7785, 0.8289, 0.7811], ["Ga", 0.3934, 0.3798, 0.3071], ["O", 0.6422, 0.1109, 0.5228], ["Ga", 0.215, 0.9272, 0.5316], ["O", 0.1675, 0.6331, 0.7456], ["Ga", 0.2459, 0.6347, 0.6225], ["Ga", 0.729, 0.4973, 0.2994], ["O", 0.1863, 0.4268, 0.6024], ["O", 0.4924, 0.1599, 0.377], ["O", 0.4714, 0.9065, 0.349], ["O", 0.3581, 0.3123, 0.6473], ["O", 0.5967, 0.3395, 0.6993], ["O", 0.7451, 0.6445, 0.4875], ["Ga", 0.6856, 0.6466, 0.6214], ["O", 0.9221, 0.5035, 0.4441], ["O", 0.3266, 0.6498, 0.5585], ["O", 0.5743, 0.84, 0.6984], ["O", 0.2806, 0.1209, 0.8972], ["Ga", 0.5548, 0.3294, 0.402], ["O", 0.9602, 0.5813, 0.3323], ["O", 0.343, 0.6506, 0.878], ["Ga", 0.5193, 0.1832, 0.738], ["O", 0.8665, 0.2439, 0.4621], ["O", 0.183, 0.3783, 0.817], ["Ga", 0.3732, 0.6371, 0.3118], ["O", 0.7907, 0.6783, 0.3098], ["O", 0.8525, 0.6511, 0.6309], ["O", 0.0907, 0.8022, 0.4857], ["O", 0.4798, 0.4352, 0.3726], ["O", 0.5376, 0.8821, 0.4719], ["O", 0.0238, 0.3792, 0.3741], ["Ga", 0.6578, 0.9078, 0.6299], ["O", 0.8105, 0.942, 0.4832], ["O", 0.2548, 0.6927, 0.2905], ["O", 0.3238, 0.8019, 0.6639], ["Ga", 0.8217, 0.2974, 0.2551], ["O", 0.1225, 0.4419, 0.4894], ["O", 0.6261, 0.7534, 0.5984], ["O", 0.4257, 0.1599, 0.5974], ["Ta", 0.9408, 0.0287, 0.5465], ["O", 0.7694, 0.2062, 0.3231], ["Ga", 0.0909, 0.3602, 0.3088], ["Ga", 0.5988, 0.0962, 0.3579], ["O", 0.4499, 0.1331, 0.8037], ["O", 0.7963, 0.0329, 0.5808], ["Ga", 0.8377, 0.0841, 0.3405], ["O", 0.6953, 0.0319, 0.3975], ["O", 0.9373, 0.3402, 0.7643], ["O", 0.4718, 0.666, 0.7725], ["O", 0.7192, 0.414, 0.3654], ["Ga", 0.0104, 0.2759, 0.6272], ["O", 0.4, 0.8669, 0.7787], ["O", 0.6588, 0.7701, 0.3914], ["Ga", 0.5775, 0.4997, 0.5081], ["O", 0.8584, 0.8975, 0.675], ["Ga", 0.7838, 0.7928, 0.4422], ["Ta", 0.3755, 0.7408, 0.7284], ["O", 0.0452, 0.1658, 0.4928], ["O", 0.9249, 0.5497, 0.5356], ["Ga", 0.5431, 0.3283, 0.6235], ["Ga", 0.8103, 0.1831, 0.7307], ["O", 0.7972, 0.1578, 0.2154], ["O", 0.1643, 0.0019, 0.6334], ["O", 0.5343, 0.0717, 0.8828], ["O", 0.3258, 0.979, 0.2656], ["O", 0.1685, 0.8278, 0.3656], ["O", 0.9405, 0.8735, 0.5669], ["O", 0.5228, 0.3465, 0.4709], ["O", 0.0497, 0.7485, 0.2579], ["O", 0.9175, 0.7633, 0.4124], ["Ga", 0.5371, 0.0103, 0.814], ["Ga", 0.3854, 0.4939, 0.414], ["Ga", 0.0661, 0.278, 0.7661], ["Ga", 0.2818, 0.4106, 0.6646], ["O", 0.5852, 0.4859, 0.5823], ["O", 0.6132, 0.8994, 0.8399], ["Ga", 0.1909, 0.9144, 0.4275], ["O", 0.1824, 0.0732, 0.4176], ["O", 0.1092, 0.0552, 0.7519], ["O", 0.7755, 0.4233, 0.2461], ["O", 0.0612, 0.822, 0.7007], ["O", 0.3392, 0.9014, 0.5675], ["Ga", 0.4683, 0.9693, 0.5103], ["O", 0.9669, 0.108, 0.3929], ["Ga", 0.0316, 0.2712, 0.4342], ["Ga", 0.411, 0.9988, 0.6312], ["Ta", 0.2729, 0.4793, 0.5296], ["O", 0.2743, 0.2, 0.3115], ["Ga", 0.9379, 0.4054, 0.5039], ["Ga", 0.6434, 0.7434, 0.7341], ["O", 0.6419, 0.1229, 0.7564], ["Ga", 0.9723, 0.7553, 0.3394], ["Ga", 0.9959, 0.5107, 0.7838], ["O", 0.5657, 0.3509, 0.8911], ["Ga", 0.1906, 0.5154, 0.8542], ["O", 0.1859, 0.0686, 0.5319], ["Ga", 0.3074, 0.8659, 0.3188], ["H", 0.7794, 0.0786, 0.2361], ["H", 0.5438, 0.3653, 0.2391], ["H", 0.1272, 0.8299, 0.2443], ["H", 0.3188, 0.0551, 0.2784], ["H", 0.2157, 0.0796, 0.8689], ["H", 0.564, 0.0437, 0.9138], ["H", 0.9279, 0.5812, 0.8808], ["H", 0.6959, 0.9102, 0.823]]}, "definitions": "The barrier for holes is the channel's valence edge less the insulator's, and that for electrons is the insulator's conduction edge less the channel's. By our own rule, the glass's valence edge passes over one filled level for every 20 anions, which in oxides usually puts it 0.2 to 0.7 eV under the highest, and with nitrogen can put it further. Its conduction edge passes over up to as many empty levels that are spread over fewer than ten atoms.", "run_times": ["r²SCAN and HSE06 on the channel in our DFT code, 2 runs (3 to 12 atoms): 10 to 58 s each on 16 vCPUs (AMD EPYC).", "melt, quench and vibrations of the glass with PET-MAD, 6 runs (120 atoms): 2,611 to 5,065 s each on 4 vCPUs (AMD EPYC).", "r²SCAN relaxation of the glass in our DFT code, 6 runs (120 atoms): 136 to 478 s each on 16 vCPUs (AMD EPYC, Intel Xeon).", "levels of the glass in our DFT code, once with HSE06 and twice with dielectric-dependent PBE0, 6 runs (120 atoms): 366 to 683 s each on 16 vCPUs (AMD EPYC).", "melt and quench of the film with PET-MAD, 16 runs (152 atoms): 1,790 to 2,991 s each on 4 vCPUs (AMD EPYC).", "relaxation of the sheet on the film with PET-MAD and D3, 16 runs (188 atoms): 511 to 848 s each on 4 vCPUs (AMD EPYC).", "r²SCAN+rVV10 relaxation of the stack in our DFT code, 16 runs (188 atoms): 92 to 250 s each on 16 vCPUs (AMD EPYC, Intel Xeon)."]}